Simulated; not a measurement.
{"formula": "SrYSb", "space_group": "I4/mmm", "property": "electric field gradients and quadrupole couplings", "method": {"name": "r²SCAN+rVV10", "program": "dft", "known_error": "In our tests on 74 crystals, none a known magnet or with a U, 83 quadrupole couplings lay typically 10% from the measured ones, but small ones can be far off, and in four salts with nearly degenerate d orbitals Fe's Mössbauer splittings were mostly 1.6 to 3 times too large."}, "notes": ["The gradients are for atoms at rest. Vzz is the tensor's principal value of largest size. A coupling is the size of eQVzz/h, for the isotope's tabulated quadrupole moment Q (Stone, IAEA, INDC(NDS)-0833, 2021).", "Spin–orbit coupling is left out, which can move the gradients at and beside Sb. In our tests it moved some heavy elements' by next to nothing, and Bi's in Bi₂Se₃ by over half.", "The gradients are those of the magnetic state, whose order, uneven filling of the orbitals or slight distortion can give a site a gradient or an asymmetry that the structure's symmetry forbids. Where it makes a site's atoms differ, the largest is given. An NQR line leaves out the hyperfine field of that order, which would split it.", "The remaining notes are on the crystal's structure and ground state.", "r²SCAN+rVV10 can give a metal moments that are too large, or that the real one lacks, and can choose the wrong order."], "caution": "Some of these results are doubtful; see the notes after them.", "values": {"sites": {"Sr": {"Vzz_1e21_V_per_m2": -3.15, "asymmetry": 0.0, "isotope": "87Sr", "quadrupole_coupling_size_MHz": 23.3, "highest_NQR_line_MHz": 3.88}, "Y": {"Vzz_1e21_V_per_m2": -5.14, "asymmetry": 0.55}, "Sb": {"Vzz_1e21_V_per_m2": -1.06, "asymmetry": 0.0, "Vzz_axis": "along c (towards a neighbouring Sr)", "isotope": "121Sb", "quadrupole_coupling_size_MHz": 13.9, "highest_NQR_line_MHz": 4.16}}}, "structure": {"cell": {"a": 4.805, "c": 17.223}, "sites": [["Sr", "4e", 0, 0, 0.1748], ["Y", "4c", 0, 0.5, 0], ["Sb", "4e", 0, 0, 0.3724]], "relaxed_in": "r²SCAN+rVV10", "starting_structure": "a calculated one from the Alexandria database"}, "ground_state": {"method": "r²SCAN+rVV10", "program": "dft", "energy_above_hull_meV_per_atom": 29, "magnetic_order": "ferromagnetic", "kind_of_order_is_decided_in_this_method": false}, "notes_on_the_results": {"notes": ["By Löwdin's projections, Sb's p orbital along the axis of Vzz holds 1.34 electrons, and the two across it 1.33 each on average. These counts move charge from anions to cations, so they compare only between sites with like neighbours, and to about 0.03 electron. In our tests an imbalance of under 0.2 electron followed the gradient poorly.", "At Sr and Y, a coarser mesh of k-points may change the gradient by up to a quarter, or by 0.04 × 10²¹ V/m² where it is small.", "The remaining notes are on the crystal's structure and ground state.", "The magnetic order is undecided, since the lowest states are too close to rank with confidence."]}, "run_times": {"this_property": ["r²SCAN+rVV10 single point with electric field gradients, 2 runs (6 atoms, spin-polarised): 32 s (1,125 k-points) and 45 s (1,944 k-points) on 16 vCPUs (AMD EPYC).", "r²SCAN+rVV10 single point (6 atoms, 400 k-points, spin-polarised): 50 s on 4 vCPUs (AMD EPYC).", "Together these used 24 vCPU-minutes."]}}